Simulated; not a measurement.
{"formula": "NaPb2ICl4", "space_group": "C2/m", "property": "spin–orbit splittings at the band edges", "method": {"name": "r²SCAN with spin–orbit coupling", "program": "dft", "known_error": "In our tests on 11 semiconductors with no atom heavier than tellurium, r²SCAN's split-off energies were typically 5% under the measured ones (in Carrier and Wei, arXiv:cond-mat/0403409), while its gaps are usually too narrow, and its spin splittings have had only one test against measurement (Sakano et al., arXiv:1205.3005)."}, "notes": ["The bands, and so the gap, were made self-consistent with spin–orbit coupling, with no atom moved.", "The crystal has an inversion, which with time reversal keeps every level twofold, so no band's spins are split.", "Coordinates of k are in the reciprocal axes of the conventional cell.", "The remaining notes are on the crystal's structure and ground state.", "Without spin–orbit coupling, the gap in r²SCAN+rVV10 of a halide of Tl or Pb is typically about 10% too narrow.", "With spin–orbit coupling a gap in r²SCAN+rVV10 is usually too narrow, so it needn't be nearer the real one than the gap without."], "caution": "The crystal's structure or ground state is in some doubt; see the notes after the results.", "structure": {"cell": {"a": 13.368, "b": 4.175, "c": 8.448, "beta": 110.68}, "sites": [["Na", "2a", 0, 0, 0], ["Pb", "4i", 0.1932, 0, 0.718], ["I", "2d", 0, 0.5, 0.5], ["Cl", "4i", 0.1728, 0, 0.3222], ["Cl", "4i", 0.3671, 0, 0.0459]], "relaxed_in": "r²SCAN+rVV10", "starting_structure": "a calculated one from the Alexandria database"}, "values": {"r²SCAN_gap_without_the_coupling_eV": 3.1, "r²SCAN_gap_with_the_coupling_eV": 2.26, "valence_top_at": "zone-boundary point k = (0, 0, 0.5)", "conduction_bottom_at": "zone-boundary point k = (1, 0, 0)", "valence_spin_splitting_meV": 0, "valence_spin_splitting_coefficient_α_eV_Å": 0, "conduction_spin_splitting_meV": 0, "conduction_spin_splitting_coefficient_α_eV_Å": 0}, "ground_state": {"method": "r²SCAN+rVV10", "program": "dft", "energy_above_hull_meV_per_atom": 34, "magnetic_order": "none"}, "notes_on_the_results": {"notes": ["Without the coupling, the valence edge at the zone-boundary point k = (0, 0, 0.5) has three levels within 890 meV. With it, the second pair of levels there lies 542 meV lower than the first, and the third 1.30 eV lower. The closest fit to one threefold level has a split-off energy of 830 meV. That doesn't count as a value, since levels so far apart may be unrelated, and fit by chance.", "Without the coupling, the conduction edge isn't a threefold level that lies clear of the other bands, so it gets no split-off energy.", "The remaining notes are on the crystal's structure and ground state.", "The crystal's relaxation moved far from the starting structure."]}, "run_times": {"this_property": ["r²SCAN single point, 2 runs (8 atoms): 12 s (48 k-points) and 17 s (200 k-points) on 4 vCPUs (Intel Xeon).", "r²SCAN single point with band energies, 2 runs (8 atoms, 48 k-points): 10 s (bands at 10 k-points) and 19 s (bands at 88 k-points) on 4 vCPUs (Intel Xeon).", "r²SCAN+SOC single point with band energies (8 atoms, 48 k-points, with a search for the band edges over many further k-points): 11 s on 16 vCPUs (Intel Xeon).", "Together these used 6.8 vCPU-minutes."]}}